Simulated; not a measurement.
{"formula": "BaCrO4", "space_group": "Pnma", "property": "the elastic constants, and the bulk, shear and Young's moduli, in HSE06", "method": {"name": "small strains in HSE06, starting from the crystal as relaxed in HSE06", "program": "dft", "run_in": "HSE06", "as_run": ["The DFT code strained the relaxed crystal in HSE06. Its stresses are corrected for a coarse k-mesh by runs of r²SCAN."], "by_quantity": ["elastic constant C₁₁, elastic constant C₁₂, elastic constant C₁₃, elastic constant C₃₃, elastic constant C₄₄, elastic constant C₆₆: HSE06; from a calculation that gave no moduli"], "in_general": "The crystal is relaxed in HSE06, with D3 dispersion if its ground state is in HSE06+D3 or has layers, chains or molecules, and strained slightly along each independent direction, in its magnetic order. Each cell's atoms are relaxed on a coarse k-mesh, and r²SCAN's change of stress on a fine one corrects for that, except in magnetic, correlated or nearly gapless insulators. The moduli are Hill's means at 0 K. The DFT code relaxes the crystal and each strained cell's atoms, and gives the stresses. Our own scripts combine them and fit the constants."}, "notes": ["The DFT code strained the relaxed crystal in HSE06. Its stresses are corrected for a coarse k-mesh by runs of r²SCAN."], "values": {"bulk_modulus_in_HSE06_in_GPa": null, "shear_modulus_in_HSE06_in_GPa": null, "Young's_modulus_in_HSE06_in_GPa": null}, "structure": {"cell": {"a": 9.081, "b": 5.608, "c": 7.354}, "sites": [["Ba", "4c", 0.1833, 0.25, 0.155], ["Cr", "4c", 0.0575, 0.25, 0.6918], ["O", "4c", 0.18, 0.25, 0.5323], ["O", "4c", 0.3918, 0.25, 0.8872], ["O", "8d", 0.0808, 0.0136, 0.8184]], "relaxed_in": "HSE06", "starting_structure": "a calculated one from the Materials Project"}, "notes_on_the_results": {"notes": ["Elastic constants in GPa (atoms relaxed under strains of about 1%, x along a and y in the plane of a and b): C₁₁ = 83.0, C₁₂ = 39.6, C₁₃ = 40.8, C₂₂ = 63.7, C₂₃ = 24.1, C₃₃ = 97.8, C₄₄ = −3.6, C₅₅ = 26.6, C₆₆ = 12.7.", "The crystal is mechanically unstable, and has no moduli: the strain ε₄ lowers its energy."], "on_the_method": {"caveats": ["The crystal is mechanically unstable, and has no moduli: the strain ε₄ lowers its energy."]}}, "run_times": {"this_calculation": ["r²SCAN relaxation in a fixed cell for the elastic constants, 7 runs (24 atoms, 48 k-points): from 34 s (6 steps) to 1.9 min (8 steps) on 16 vCPUs, summing to 8.7 min.", "HSE06 relaxation in a fixed cell for the elastic constants, 6 runs (24 atoms, 12 k-points): from 2.9 min to 11 min (both of those: 5 steps) on 16 vCPUs, summing to 35 min.", "r²SCAN single point for the elastic constants, 12 runs (24 atoms): from 12 s (12 k-points) to 33 s (48 k-points) on 4 vCPUs (Intel Xeon), summing to 4.8 min.", "Together these used 12 vCPU-hours."]}}